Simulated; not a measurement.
{"formula": "Sr5CaBr12", "space_group": "C2/m", "property": "effective masses", "method": {"name": "r²SCAN+rVV10 without spin–orbit coupling or phonons, as the bare bands' conductivity masses, averaged over each edge's carriers at 300 K", "program": "The DFT code and BoltzTraP2 26.3.1", "known_error": "In our tests against HSE06 with spin–orbit coupling, r²SCAN's mean masses were 8% off for the electrons of 12 semiconductors and 13% off for the holes of nine, which were mostly too light."}, "notes": ["A carrier's mass is the harmonic mean over directions.", "The distance to the next band is the least at one k-point, among the states within 0.1 eV of the edge.", "The calculated cell is nearly 3 copies of a smaller one. That folds the bands, so the next band can be the same one, brought from another wavevector.", "The remaining notes are on the crystal's structure and ground state.", "The gap of a halide in r²SCAN+rVV10 is typically 25 to 35% too narrow, by our tests."], "structure": {"cell": {"a": 7.813, "b": 13.532, "c": 12.4, "beta": 102.13}, "sites": [["Sr", "2a", 0, 0, 0], ["Sr", "4g", 0, 0.3332, 0], ["Sr", "4h", 0, 0.1667, 0.5], ["Ca", "2d", 0, 0.5, 0.5], ["Br", "4i", 0.2221, 0, 0.6249], ["Br", "4i", 0.3759, 0, 0.1283], ["Br", "8j", 0.2014, 0.3402, 0.6248], ["Br", "8j", 0.1229, 0.1668, 0.8692]], "relaxed_in": "r²SCAN+rVV10", "starting_structure": "a calculated one from the Alexandria database"}, "values": {"electron_mass_mₑ": 0.36, "electron_masses_by_direction_mₑ": {"along a": 0.35, "along b": 0.35, "normal to the ab plane": 0.4}, "electron_mass_within_layers_mₑ": 0.35, "electron_density_of_states_mass_mₑ": 0.36, "effective_density_of_conduction_states_at_300_K_per_cm3": 5.4e+18, "distance_to_the_next_conduction_band_eV": 0.8, "hole_mass_mₑ": 1.3, "hole_masses_by_direction_mₑ": {"normal to the ab plane": 0.69, "along a": 2.1, "along b": 2.1}, "hole_mass_within_layers_mₑ": 2.1, "hole_density_of_states_mass_mₑ": 1.3, "effective_density_of_valence_states_at_300_K_per_cm3": 3.9e+19, "distance_to_the_next_valence_band_eV": 0.37}, "ground_state": {"method": "r²SCAN+rVV10", "program": "dft", "energy_above_hull_meV_per_atom": 53, "magnetic_order": "none"}, "run_times": {"this_property": ["r²SCAN+rVV10 single point with band energies, 6 runs (18 atoms, 18 k-points): from 7 s (bands at 28 k-points) to 47 s (bands at 320 k-points) on 16 vCPUs, summing to 2.4 min.", "BoltzTraP2, band interpolation and Boltzmann transport (18 atoms, 8 bands, 507 irreducible k-points): 12 s on 4 vCPUs (Intel Xeon).", "Together these used 39 vCPU-minutes."]}}